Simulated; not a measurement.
{"formula": "Ba2CrO4", "space_group": "P2_1/c", "property": "surface energy and band edges", "of": {"face": "(0 1 1)", "termination": "O, with O at 0.09 Å and Ba at 0.26 Å beneath it as cut"}, "method": {"name": "r²SCAN+U (U = 1 eV on Cr) on a slab", "program": "dft", "known_error": "Magnets with a gap are untested, and on ten faces of other crystals ionisation energies were on average 0.8 eV too low in r²SCAN and 0.4 eV off in HSE06, and up to 1.7 and 1.1 too low. No slab in those tests had a U."}, "notes": ["The slab was started in the crystal's magnetic order, and no other was tried at the face.", "The band edges are the crystal's own, and leave out the face's states in the gap.", "The moments are sizes, for each element's outermost atoms, however deep those lie. Each is within a sphere whose radius is about 0.4 of its atom's shortest bond, so a change in that bond at the face changes the value by that alone.", "The cut breaks 25.9 Ba–O (2.68 to 3.35 Å) bonds per nm², for the two new faces together.", "In the slab's middle, the orbitals that have a U started from the crystal's own filling. Near its faces they went on from a thinner slab's, which had started from that too. The free atoms were slightly shaken. The outer ions' other fillings weren't searched, and one may lie lower.", "The slab is bare and stoichiometric. A learned potential (PET-OMat) chose its cut and starting positions, from which r²SCAN+U relaxed it, with its middle held. A reconstruction may have been missed.", "The remaining notes are on the crystal's structure and ground state.", "In our tests on oxides, the gap in r²SCAN with a U missed measured ones by 0.5 eV on average, and was about as often too wide as too narrow.", "r²SCAN+U can choose the wrong magnetic order, or give one to a crystal that really has none.", "With a U, an order of the d orbitals can distort a crystal far more than it really does."], "caution": "Some of these results are doubtful; see the notes after them.", "structure": {"cell": {"a": 5.972, "b": 7.636, "c": 11.801, "beta": 117.61}, "sites": [["Ba", "4e", 0.0358, 0.0023, 0.3035], ["Ba", "4e", 0.3156, 0.1533, 0.0742], ["Cr", "4e", 0.3367, 0.7184, 0.0803], ["O", "4e", 0.1477, 0.678, 0.6404], ["O", "4e", 0.2198, 0.6847, 0.4246], ["O", "4e", 0.2992, 0.0089, 0.5758], ["O", "4e", 0.3451, 0.217, 0.8346]], "relaxed_in": "r²SCAN+U (U = 1 eV on Cr)", "starting_structure": "a measured one from the Crystallography Open Database", "slab": {"atoms": 84, "thickness_A": 18.5, "surface_cell": {"a": 5.97, "b": 12.96, "gamma": 87.8}}}, "values": {"surface_energy_J_per_m2": 0.72, "ionisation_energy_eV": 3.04, "electron_affinity_eV": 1.17, "gap_at_face_eV": 0.88, "filled_surface_states_above_valence_top_eV": 0.65, "empty_surface_states_below_conduction_bottom_eV": 0.34, "tensile_surface_stress_averaged_over_directions_N_per_m": 0.3, "outer_atoms_move_out_from_slab_middle_A": {"O": -0.19}, "moment_within_spheres_of_topmost_atoms_μB": {"Cr": 1.47}, "their_moment_within_spheres_in_the_crystal_μB": {"Cr": 1.48}}, "ground_state": {"method": "r²SCAN+U", "program": "dft", "energy_above_hull_meV_per_atom": 0, "magnetic_order": "ferrimagnetic", "kind_of_order_is_decided_in_this_method": false}, "notes_on_the_results": {"notes": ["A calculation of the band edges in HSE06 failed.", "Another cut of this face, which the learned potential puts about as low or lower, wasn't calculated to the end or failed a check.", "The remaining notes are on the crystal's structure and ground state.", "The crystal's relaxation began in space group Pna2_1 with 28 atoms in the primitive cell, and didn't keep that symmetry.", "The magnetic order is undecided, since the lowest states are too close to rank with confidence."]}, "run_times": {"this_property": ["The learned potential PET-OMat, first guess at the structure, which DFT may not use (28 atoms): 10 s on 4 vCPUs (Intel Xeon).", "The learned potential PET-OMat, screening and relaxations of candidate slabs, 4 runs: from 2.2 min (at most 96 atoms, 1 face) to 10 min (at most 96 atoms, 12 faces) on 16 vCPUs (AMD EPYC), summing to 19 min.", "r²SCAN+U relaxation in a fixed cell, 15 runs (spin-polarised): from 65 s (28 atoms, 9 k-points, cell with vacuum, 5 steps) to 7.2 min (56 atoms, 6 k-points, cell with vacuum, 26 steps) on 16 vCPUs (AMD EPYC), summing to 46 min.", "r²SCAN+U single point, 20 runs (spin-polarised): from 21 s (28 atoms, 6 k-points, cell with vacuum) to 5.1 min (84 atoms, 15 k-points, cell with vacuum) on 16 vCPUs (AMD EPYC), summing to 28 min.", "r²SCAN+U single point with band energies, 6 runs (spin-polarised): from 21 s (28 atoms, 18 k-points, bands at 1 k-point) to 9.2 min (84 atoms, 15 k-points, bands at 22 k-points, cell with vacuum) on 16 vCPUs (AMD EPYC), summing to 30 min.", "HSE06 single point with band energies (28 atoms, 18 k-points, bands at 4 k-points, spin-polarised): 1.9 min on 16 vCPUs (AMD EPYC).", "HSE06 single point, 2 runs (28 atoms, 6 k-points, spin-polarised, cell with vacuum): 16 to 35 min each on 16 vCPUs (AMD EPYC).", "HSE06 single point, unfinished, 3 runs (56 atoms, 6 k-points, spin-polarised, cell with vacuum): 5.0 h each on 16 vCPUs (AMD EPYC), summing to 15 h.", "Together these used 287 vCPU-hours.", "These runs were for 6 cuts of its faces together."]}}